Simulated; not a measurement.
{"formula": "YNi2B2C", "space_group": "I4/mmm", "property": "relaxed structure and ground state", "method": {"name": "r²SCAN0", "program": "dft", "in_general": "The crystal is relaxed with density functional theory in a plane-wave PAW code, using r²SCAN0, a hybrid of r²SCAN with a quarter of exact exchange, with spin. DFT starts from a learned potential's guess (PET-MAD or PET-OMat) where that lies near the starting structure, and from the starting structure too where the guess goes far. A few collinear magnetic orders are tried wherever a moment survives, and the relaxation keeps the starting symmetry unless such an order lowers it. All this is at 0 K, for perfectly ordered crystals, without zero-point energy, spin–orbit coupling, a Hubbard U or long-range dispersion forces. Here r²SCAN relaxes each crystal first and searches its magnetic orders. r²SCAN0 then relaxes it again on a coarser k-mesh, and its energy is corrected to the usual mesh by the change that r²SCAN shows between the two. In HSE06, where we tested it, that leaves an error of about 2 meV per atom in an insulator, and up to 20 in a metal. Where both functionals give a crystal no moments and a gap of over 0.15 eV, and r²SCAN shows that the coarser mesh displaces its structure, that is corrected in the same way.", "caveats": ["Elemental Ni's magnetic order and energy are in doubt, since its d orbitals have several states. In our tests in HSE06, a ferromagnet of lower symmetry lay 0.05 eV per atom below the cubic one that was compared."]}, "notes": ["r²SCAN0 began from r²SCAN's result, and ran on a coarser k-mesh. Its energy is corrected to the usual mesh by the change that r²SCAN shows between the two, which in a metal leaves it uncertain by 5 to 20 meV per atom.", "Elemental Ni's magnetic order and energy are in doubt, since its d orbitals have several states. In our tests in HSE06, a ferromagnet of lower symmetry lay 0.05 eV per atom below the cubic one that was compared."], "structure": {"cell": {"a": 3.537, "c": 10.111}, "sites": [["Y", "2a", 0, 0, 0], ["Ni", "4d", 0, 0.5, 0.25], ["B", "4e", 0, 0, 0.3524], ["C", "2b", 0, 0, 0.5]], "relaxed_in": "r²SCAN0", "starting_structure": "a calculated one from the Materials Project", "before_relaxation": {"space_group": "I4/mmm", "cell": {"a": 3.549, "c": 10.373}, "sites": [["Y", "2a", 0, 0, 0], ["Ni", "4d", 0, 0.5, 0.25], ["B", "4e", 0, 0, 0.3561], ["C", "2b", 0, 0, 0.5]]}}, "values": {"volume_Å3_per_atom": 10.54, "density_g_per_cm3": 6.3, "formation_energy_eV_per_atom": -0.462, "band_gap_eV": 0.0, "magnetic_order": "none"}, "notes_on_the_results": {"notes": ["Relaxed YNi₂B₂C: space group I4/mmm, 6 atoms in the primitive cell, 10.54 Å³ per atom, 6.30 g/cm³", "Neighbours: Y has 4 C at 2.50 Å, 8 B at 2.91 Å, 8 Ni at 3.08 Å and 4 Y at 3.54 Å [2 more B at 3.56 Å]. Ni has 4 B at 2.05 Å, 4 Ni at 2.50 Å and 4 Y at 3.08 Å [NiB₄ tetrahedron, angles 105 to 119°]. B has 1 C at 1.49 Å and 4 Ni at 2.05 Å. C has 2 B at 1.49 Å (180° apart) and 4 Y at 2.50 Å.", "Formation energy: −0.462 eV per atom, from hcp Y (space group P6_3/mmc, antiferromagnetic in the lowest state that our search found in r²SCAN0, unlike the real metal), fcc Ni (space group Fm-3m, antiferromagnetic in the lowest state that our search found in r²SCAN0, unlike the real metal), α-rhombohedral B (space group R-3m) and graphite (space group P6_3/mmc).", "Magnetism: no moments. No lower state with moments came from a search in r²SCAN, or from a start with high spins in r²SCAN0.", "r²SCAN had relaxed the crystal to 10.74 Å³ per atom.", "Band gap (r²SCAN0): none, so it is a metal."]}, "run_times": {"this_calculation": ["r²SCAN single point, 15 runs: from 4 s (6 atoms, 243 k-points) to 57 s (6 atoms, 512 k-points, spin-polarised, light settings) on 4 vCPUs, summing to 4.4 min.", "r²SCAN relaxation (6 atoms, 576 k-points, 6 steps): 26 s on 4 vCPUs (Intel Xeon).", "r²SCAN0 single point, 3 runs (6 atoms, 243 k-points): from 39 s to 2.4 min (spin-polarised) on 16 vCPUs (AMD EPYC), summing to 3.7 min.", "r²SCAN0 relaxation, 3 runs (6 atoms, 243 k-points, 6 steps): from 95 s to 3.5 min (spin-polarised) on 16 vCPUs (AMD EPYC), summing to 8.6 min.", "Together these used 3.6 vCPU-hours."]}}